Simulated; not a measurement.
{"material": "amorphous Lu₁O₁.₂₉N₀.₁₄ on 4H-SiC", "family": "amorphous insulators on GaN and silicon carbide", "design": {"channel": "4H-SiC", "host": "Lu", "guest": null, "share": 0.5, "nitrogen": 0.1}, "what": "one cell of amorphous Lu₁O₁.₂₉N₀.₁₄", "formula": "Lu42N6O54", "method": "Quenched from the melt with the learned potential PET-MAD, which also gave the vibrations, and relaxed with its cell in r²SCAN (our DFT code). The gap with vibrations is from one snapshot, so its difference from the gap at rest is noisy. A gap is at Γ. It passes over one filled level for every 20 anions, and up to as many empty ones that are spread over fewer than ten atoms. The optical permittivity is from r²SCAN in VASP.", "check_against_measurements": {"summary": "Barriers for holes were compared with 18 photoemission values from three groups, mostly of simple oxides on GaN. A change of insulator within one group's values was 0.63 eV off, against 1.03 eV for predicting no change, but among the metal oxides alone it was hardly better than predicting no change. Barriers for electrons failed the same check (1.6 eV off, no better than no change), and oxynitrides, the interface's own dipole and the other properties are unchecked.", "properties": {"barrier for holes": {"bar": "missed, with an error in a change of 0.63 eV, where 0.5 was allowed and predicting no change gives 1.03", "least_change_taken_as_resolved": "0.65 eV"}}, "failed": {"barrier for electrons": "an error in a change of 1.63 eV, against a bar of 0.50 and 1.60 for predicting no change"}}, "known_limit": "Against 12 measured cases on GaN and SiC, ten of this method's conduction edges were within about 0.8 eV, as often high as low. MgO's was about 3 eV too low, and that of an oxide of Al and Ti 1.5 eV too high. So a change in the barrier for electrons between insulators was no better than predicting none.", "caveats": ["By our own rule, a cell is partly crystallised if its cations' strongest Bragg peak is over half a perfect crystal's. Glassy ones have 0.15 to 0.4 of it, and some lie between.", "The hybrid's gaps of these glasses can miss those of real films by about 2 eV either way. Silica's is 9.9 eV against a measured 8.9 (Afanas'ev and Stesmans, 2000), and MgO's barriers on GaN are 2.3 eV for holes and 0.1 for electrons, against a measured 1.2 and 2.8 (Supardan and colleagues, 2019)."], "quench_ps": 13.8, "partly_crystallised": false, "density_g_cm3": 9.68, "optical_permittivity_zz": 4.027, "gap_ev": {"r2scan": 3.314, "hse06": 4.164, "dielectric_dependent_pbe0": 4.872, "dielectric_dependent_pbe0_with_vibrations": 4.739}, "cations": {"Lu": {"anions_around": 6.048, "median_bond_angstrom": 2.237}}, "largest_force_left_ev_angstrom": 0.044, "structure_from_learned_potential": {"lattice_angstrom": [[11.247, 0.0, 0.0], [0.0, 11.247, 0.0], [0.0, 0.0, 11.247]], "sites_fractional": [["Lu", 0.0567, 0.3671, 0.2936], ["Lu", 0.1283, 0.8176, 0.1236], ["O", 0.2312, 0.6868, 0.4552], ["Lu", 0.8258, 0.661, 0.9576], ["Lu", 0.8007, 0.1755, 0.444], ["O", 0.8341, 0.674, 0.4736], ["O", 0.7536, 0.7628, 0.7621], ["Lu", 0.301, 0.6769, 0.6409], ["O", 0.1535, 0.4641, 0.4164], ["O", 0.671, 0.4992, 0.3272], ["Lu", 0.2861, 0.0486, 0.9653], ["N", 0.2408, 0.6681, 0.151], ["O", 0.4633, 0.6547, 0.3281], ["Lu", 0.6662, 0.9609, 0.323], ["Lu", 0.6309, 0.6841, 0.4594], ["Lu", 0.0964, 0.8072, 0.816], ["Lu", 0.5457, 0.4359, 0.9594], ["Lu", 0.3314, 0.3466, 0.1061], ["O", 0.0728, 0.9921, 0.5683], ["O", 0.2257, 0.87, 0.9715], ["Lu", 0.045, 0.6166, 0.4707], ["O", 0.63, 0.6035, 0.9562], ["O", 0.9494, 0.8715, 0.1527], ["O", 0.4033, 0.2535, 0.6913], ["O", 0.3311, 0.3797, 0.3074], ["Lu", 0.8047, 0.4228, 0.184], ["O", 0.2346, 0.6718, 0.8223], ["N", 0.5453, 0.0468, 0.6618], ["Lu", 0.9995, 0.091, 0.7219], ["O", 0.2227, 0.1749, 0.0844], ["Lu", 0.3557, 0.7099, 0.9673], ["Lu", 0.3228, 0.3991, 0.8065], ["N", 0.2918, 0.8809, 0.6193], ["Lu", 0.4767, 0.8928, 0.5684], ["Lu", 0.7141, 0.9579, 0.714], ["O", 0.4359, 0.2115, 0.199], ["O", 0.6843, 0.556, 0.6072], ["O", 0.8725, 0.3182, 0.3395], ["N", 0.6273, 0.1689, 0.3483], ["Lu", 0.1428, 0.5453, 0.0037], ["Lu", 0.806, 0.4606, 0.4611], ["O", 0.8399, 0.0573, 0.6185], ["O", 0.1854, 0.0872, 0.8154], ["O", 0.1346, 0.2418, 0.6211], ["Lu", 0.1766, 0.8749, 0.458], ["Lu", 0.516, 0.1727, 0.5149], ["O", 0.2359, 0.4754, 0.6486], ["O", 0.9586, 0.9485, 0.842], ["O", 0.9274, 0.3886, 0.0472], ["Lu", 0.0572, 0.3872, 0.7085], ["Lu", 0.8959, 0.894, 0.5115], ["O", 0.332, 0.1483, 0.4686], ["Lu", 0.385, 0.8191, 0.2596], ["Lu", 0.5931, 0.1622, 0.1198], ["O", 0.6832, 0.8637, 0.5299], ["O", 0.484, 0.7839, 0.1054], ["Lu", 0.5854, 0.6685, 0.7702], ["O", 0.6858, 0.7661, 0.2904], ["O", 0.6887, 0.3221, 0.0597], ["Lu", 0.5827, 0.4035, 0.6499], ["O", 0.4773, 0.9279, 0.3815], ["O", 0.4855, 0.7992, 0.854], ["O", 0.641, 0.3215, 0.8153], ["O", 0.1466, 0.4017, 0.1301], ["O", 0.0238, 0.6991, 0.9648], ["O", 0.792, 0.6046, 0.1345], ["O", 0.144, 0.3944, 0.8799], ["Lu", 0.2754, 0.3421, 0.5098], ["Lu", 0.8702, 0.7248, 0.2697], ["Lu", 0.2909, 0.5666, 0.3099], ["Lu", 0.8129, 0.3472, 0.8952], ["O", 0.0162, 0.7952, 0.3897], ["O", 0.4742, 0.0578, 0.9801], ["O", 0.4736, 0.3668, 0.4967], ["O", 0.6727, 0.9983, 0.1373], ["N", 0.215, 0.9385, 0.2631], ["O", 0.9448, 0.5398, 0.3118], ["O", 0.0246, 0.7275, 0.6487], ["O", 0.4884, 0.7039, 0.6008], ["O", 0.7159, 0.31, 0.5508], ["Lu", 0.2801, 0.1253, 0.2819], ["Lu", 0.5979, 0.6345, 0.1721], ["Lu", 0.5859, 0.8989, 0.9879], ["Lu", 0.0013, 0.0372, 0.2512], ["O", 0.5013, 0.4621, 0.1468], ["O", 0.698, 0.0454, 0.8846], ["O", 0.8607, 0.5148, 0.8234], ["O", 0.9525, 0.4833, 0.5823], ["N", 0.8522, 0.0038, 0.3653], ["O", 0.1071, 0.1876, 0.3184], ["Lu", 0.0614, 0.2571, 0.0045], ["Lu", 0.8543, 0.9773, 0.0032], ["O", 0.3376, 0.5089, 0.9757], ["O", 0.9553, 0.2511, 0.8217], ["Lu", 0.8575, 0.6328, 0.672], ["Lu", 0.5328, 0.1614, 0.8221], ["Lu", 0.5255, 0.3606, 0.3131], ["Lu", 0.2593, 0.0816, 0.6412], ["O", 0.9538, 0.1204, 0.0871], ["O", 0.4214, 0.2872, 0.9402], ["O", 0.4791, 0.5074, 0.7768], ["O", 0.7529, 0.8209, 0.0013]]}, "structure_after_r2scan": {"lattice_angstrom": [[11.678, -0.099, -0.107], [-0.099, 11.073, 0.308], [-0.107, 0.308, 11.017]], "sites_fractional": [["Lu", 0.0465, 0.391, 0.2739], ["Lu", 0.1499, 0.8294, 0.1319], ["O", 0.2243, 0.6902, 0.4678], ["Lu", 0.8184, 0.6621, 0.961], ["Lu", 0.7936, 0.1836, 0.4407], ["O", 0.8449, 0.6882, 0.4735], ["O", 0.7544, 0.7565, 0.7821], ["Lu", 0.3, 0.6658, 0.6465], ["O", 0.1518, 0.4677, 0.4082], ["O", 0.6604, 0.5121, 0.3558], ["Lu", 0.29, 0.0616, 0.9321], ["N", 0.2315, 0.6594, 0.1327], ["O", 0.4618, 0.6786, 0.3292], ["Lu", 0.6669, 0.9544, 0.348], ["Lu", 0.6205, 0.6836, 0.4648], ["Lu", 0.1001, 0.8284, 0.8002], ["Lu", 0.5708, 0.4241, 0.958], ["Lu", 0.3442, 0.3783, 0.1192], ["O", 0.0747, 0.9966, 0.5528], ["O", 0.2376, 0.8742, 0.969], ["Lu", 0.0448, 0.6289, 0.4666], ["O", 0.6228, 0.6114, 0.9627], ["O", 0.9703, 0.8767, 0.1345], ["O", 0.3514, 0.1839, 0.7711], ["O", 0.3528, 0.4202, 0.3185], ["Lu", 0.7884, 0.4043, 0.1792], ["O", 0.2204, 0.6716, 0.8226], ["N", 0.561, 0.0595, 0.6514], ["Lu", 0.9957, 0.1015, 0.7028], ["O", 0.2218, 0.1649, 0.0639], ["Lu", 0.3538, 0.715, 0.9647], ["Lu", 0.3354, 0.3824, 0.8212], ["N", 0.2896, 0.8796, 0.631], ["Lu", 0.4733, 0.8841, 0.6228], ["Lu", 0.7283, 0.9549, 0.7068], ["O", 0.4156, 0.2175, 0.2271], ["O", 0.6908, 0.5634, 0.6147], ["O", 0.8733, 0.3309, 0.3386], ["N", 0.6276, 0.1847, 0.3426], ["Lu", 0.1393, 0.5583, 0.9834], ["Lu", 0.8202, 0.479, 0.4577], ["O", 0.8433, 0.0602, 0.5995], ["O", 0.148, 0.0342, 0.8016], ["O", 0.1305, 0.2411, 0.6132], ["Lu", 0.189, 0.8816, 0.4542], ["Lu", 0.4923, 0.1321, 0.4771], ["O", 0.2565, 0.4628, 0.6513], ["O", 0.9304, 0.9425, 0.807], ["O", 0.9299, 0.3844, 0.0677], ["Lu", 0.0749, 0.3867, 0.7029], ["Lu", 0.916, 0.8925, 0.5078], ["O", 0.3036, 0.152, 0.4602], ["Lu", 0.4289, 0.8626, 0.2545], ["Lu", 0.556, 0.1636, 0.1307], ["O", 0.682, 0.8558, 0.5426], ["O", 0.4802, 0.768, 0.0941], ["Lu", 0.5913, 0.6554, 0.7707], ["O", 0.684, 0.7705, 0.2942], ["O", 0.6939, 0.2984, 0.0559], ["Lu", 0.6101, 0.3889, 0.6442], ["O", 0.4843, 0.9433, 0.4214], ["O", 0.4953, 0.8061, 0.8285], ["O", 0.6527, 0.3014, 0.8154], ["O", 0.1585, 0.4028, 0.1223], ["O", 0.0068, 0.6952, 0.935], ["O", 0.7843, 0.5944, 0.1442], ["O", 0.1546, 0.3907, 0.8782], ["Lu", 0.2768, 0.347, 0.4977], ["Lu", 0.8645, 0.7392, 0.2572], ["Lu", 0.291, 0.5983, 0.3134], ["Lu", 0.821, 0.3235, 0.9015], ["O", 0.0274, 0.814, 0.3732], ["O", 0.4704, 0.043, 0.9728], ["O", 0.4735, 0.3302, 0.5232], ["O", 0.5735, 0.9762, 0.177], ["N", 0.2502, 0.9332, 0.2646], ["O", 0.9501, 0.5607, 0.3125], ["O", 0.0154, 0.7476, 0.6393], ["O", 0.48, 0.6901, 0.6035], ["O", 0.7522, 0.3243, 0.5557], ["Lu", 0.255, 0.1287, 0.2632], ["Lu", 0.6002, 0.6359, 0.1725], ["Lu", 0.5883, 0.8914, 0.9901], ["Lu", 0.9791, 0.0427, 0.2333], ["O", 0.5316, 0.4511, 0.1514], ["O", 0.6989, 0.0289, 0.887], ["O", 0.8271, 0.5074, 0.841], ["O", 0.961, 0.4976, 0.5952], ["N", 0.8443, 0.0059, 0.3519], ["O", 0.086, 0.197, 0.2742], ["Lu", 0.0687, 0.2618, 0.0134], ["Lu", 0.8648, 0.9664, 0.9788], ["O", 0.3486, 0.5135, 0.9673], ["O", 0.9669, 0.2558, 0.8153], ["Lu", 0.8608, 0.6369, 0.6821], ["Lu", 0.541, 0.144, 0.8202], ["Lu", 0.533, 0.3699, 0.3359], ["Lu", 0.2451, 0.0774, 0.6405], ["O", 0.9332, 0.1235, 0.0584], ["O", 0.4425, 0.2872, 0.9762], ["O", 0.4975, 0.4789, 0.7748], ["O", 0.7551, 0.8225, 0.0457]]}, "run_times": ["r²SCAN and HSE06 on the channel's crystal in our DFT code (8 atoms): 8 s on 16 vCPUs (Intel Xeon).", "melt, quench and vibrations of the glass with PET-MAD, 6 runs (102 atoms): 1,807 to 3,813 s each on 4 vCPUs (AMD EPYC).", "r²SCAN relaxation of the glass in our DFT code, 6 runs (102 atoms): 217 to 695 s each on 16 vCPUs (AMD EPYC).", "levels of the glass in our DFT code, once with HSE06 and twice with dielectric-dependent PBE0, 6 runs (102 atoms): 584 to 1,230 s each on 16 vCPUs (AMD EPYC, Intel Xeon).", "melt and quench of the insulator on the channel with PET-MAD, 10 runs (274 atoms): 590 to 1,756 s each on 16 vCPUs (AMD EPYC, Intel Xeon).", "r²SCAN relaxation of the stack in our DFT code, 10 runs (370 atoms): 278 to 887 s each on 16 vCPUs (AMD EPYC, Intel Xeon)."]}